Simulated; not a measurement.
{"formula": "KMgNiAtO6", "space_group": "P312", "property": "magnetic ordering temperature, exchange couplings and magnons", "method": {"name": "r²SCAN+U (U = 2.4 eV on Ni) fit to collinear orders' energies, with a classical Monte Carlo", "program": "The DFT code and UppASD 6.0.2", "known_error": "On oxides and fluorides with a U it was mostly too low, and came within a quarter of the measured ordering temperature for 7 of 9 in our first test but only 1 of 11 in a second, where it gave 0.1 to 2 times the measured one, and it was far too high for a ferromagnetic iodide."}, "notes": ["The couplings are from the energies of collinear orders, with the relaxed crystal held. 16 runs were made, in cells of up to 40 atoms. The k-meshes have 16 to 48 points.", "The Curie–Weiss temperature is much rougher than an ordering temperature, and can have the wrong sign where couplings compete.", "A coupling's neighbours are the number of such pairs that an atom of its first site has, on average.", "With the same couplings, quantum spins S would have mean-field and Curie–Weiss temperatures (S + 1)/S times as large as these classical ones.", "With a U the couplings and magnons may still be too strong. Classical spins order too low, which can hide that in the temperature.", "The values leave out spin–orbit coupling.", "The remaining notes are on the crystal's structure and ground state.", "Nearly all the compounds of At from which the hull is built are copies of like elements' compounds, so a missing competing phase is likelier than usual.", "Spin–orbit coupling, left out unless a result names it, is strong in At. In our r²SCAN tests it raised four astatides' formation energies by 0.2 eV per At atom, lowered KAtF₄'s by as much, and narrowed the astatides' gaps by up to 0.9 eV.", "In our tests on oxides of divalent Mn or Ni, the gap in r²SCAN with a U was mostly too narrow, by up to 1.8 eV.", "r²SCAN+U can choose the wrong magnetic order, or give one to a crystal that really has none."], "caution": "Some of these results are doubtful; see the notes after them.", "values": {"neel_temperature_K": 0.24, "mean_field_temperature_K": 1.4, "curie_weiss_temperature_K": -4.2, "model_keeps_the_order": true, "magnon_bandwidth_meV": 0.64, "fastest_magnon_speed_km_per_s": 0.44, "mean_spins_with_what_they_induce_μB": {"Ni": 2.0}, "chief_couplings": [{"pair": "Ni–Ni", "distance_Å": 5.31, "neighbours": 6, "spins": "67% opposed", "J_meV": -0.16}, {"pair": "Ni–Ni", "distance_Å": 9.2, "neighbours": 6, "spins": "67% opposed", "J_meV": -0.02}]}, "structure": {"cell": {"a": 5.311, "c": 6.522}, "sites": [["K", "1a", 0, 0, 0], ["Mg", "1b", 0, 0, 0.5], ["Ni", "1d", "1/3", "2/3", 0.5], ["At", "1f", "2/3", "1/3", 0.5], ["O", "6l", 0.3454, 0.0119, 0.6622]], "relaxed_in": "r²SCAN+U (U = 2.4 eV on Ni)", "starting_structure": "a guess, made by putting other elements into another crystal's structure, with its cell estimated from like compounds, by learned potentials and a fit to DFT's volumes"}, "ground_state": {"method": "r²SCAN+U", "program": "dft", "energy_above_hull_meV_per_atom": 84, "magnetic_order": "antiferromagnetic"}, "notes_on_the_results": {"notes": ["They are fitted to E = −Σ J e·e over pairs of unit vectors, so a positive J favours parallel spins. There are 5 couplings, out to 9.2 Å, which take in those of longer bonds. Of the couplings, 3 are too small to tell from none, and taken as none. The fit misses the energies by 0.00 meV per spin, where those energies span 0.72 meV per spin.", "All of one atom's couplings add up to: Ni +0.36 meV. In such a sum each counts as positive where it favours this order. In the model, parallel spins lie 0.72 meV per spin above this order, with the structure held.", "This order isn't quite stable in the model, but cooling it in UppASD finds nothing that is lower by a thousandth of its energy.", "In one direction its order has next to no stiffness, since its layers or chains are hardly coupled or since couplings cancel, and a lone layer or chain of such spins never quite orders. So the Monte Carlo's figure is only an estimate: the temperature at which the order spreads across the finite sample that was simulated, or across one of its layers. Whether and where the real crystal orders would depend on its anisotropy and on quantum fluctuations, which are left out. Couplings that oppose this order cancel 50% of those that favour it. The Monte Carlo's figure is sensitive to errors in that share.", "The magnons are from linear spin-wave theory without anisotropy. The long waves' speed in the slowest direction couldn't be settled."]}, "run_times": {"this_property": ["r²SCAN+U single point, 6 runs (20 atoms, spin-polarised): from 66 s (48 k-points) to 2.6 min (36 k-points) on 4 vCPUs (Intel Xeon), summing to 11 min.", "r²SCAN+U single point, 10 runs (40 atoms, spin-polarised): from 47 s (16 k-points) to 87 s (18 k-points) on 16 vCPUs (Intel Xeon), summing to 12 min.", "UppASD, classical Heisenberg Monte Carlo temperature scan with the model's ground state and spin waves (2 spins and 12 couplings per cell, supercells of some thousands of spins): 36 s on 16 vCPUs (AMD EPYC).", "Together these used 4.0 vCPU-hours."]}}